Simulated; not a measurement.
{"title": "Electromigration: the electrons' wind on dissolved Ti as it jumps into a vacancy of Cu", "method": "Plane-wave PAW DFT, at 570 eV with a Fermi–Dirac smearing of 0.1 eV and no spin–orbit coupling, in a cell of 64 sites at the cold lattice. r²SCAN relaxed this named jump's ends, from shaken starts, and its path, by a nudged elastic band of five images, and searched its start and top for lower electronic states. Other routes through the crystal weren't searched here. On a spline through that band, and with no further relaxation, 9 images (half of them by symmetry) gave self-consistent Hamiltonians on 5×5×5 k-points, which the program projected on s, p and d orbitals on 2×2×2. The highest energy is that of a parabola through the top three. The wind is from our own script, and not from that program. It sets each Hamiltonian into the infinite crystal, solves for the scattered waves at the Fermi level (broadened by 0.06 eV) to all orders, fills them as a current would with one relaxation time for all, and sums their work on the atom and its yielding neighbours. Between images it interpolates the Hamiltonians by a cubic, and takes more points of that wherever the force peaks. PBEsol, RPBE and LAK take the same path, scaled to each one's own volume of the crystal, and start from the same spin state. This is a jump in the bulk, whereas atoms in a thin line mostly move along its boundaries and faces. LAK's energies aren't given.", "our tests": "From cells of 64 sites to ones of 108 or 125, r²SCAN's K changed by 1 to 11% for the own atoms of Al, Cu and Mo, by 9 µΩ·cm (over half of a value near zero) for Rh's, and by 40% for Ni in NiAl. From about 100 sites to twice as many, it changed by 7% for that jump and by 4% for one of Al in CuAl2. Twice as many images changed it by 2% or less for Mn in Cu and Nb in Al3Nb, by 3 and 12 µΩ·cm (17% and nearly all, of values near zero) for Ir in IrAl and Rh in RhSi, and by 6 to 48% for Co in Cu, Rh, Ir, W and Co2Si, whose electronic state seems to switch on the way. A band of 11 images changed it by at most 5% in five crooked jumps, and twice the broadening raised Mo's by 11%. On unrelaxed jumps in PBEsol, a rough second route through the program's own linear response gave the force at the top within about 15% in Cu and Al and 35% in Mo. The single relaxation time is untested, and matters most where electrons and holes nearly cancel.", "lab check": "This method missed its lab check. Against 14 firmly measured effective charges times resistivities, nearly all in noble or simple metals, the main method had the wrong sign in 1 (sodium, whose cold cell distorted), and erred by a factor of 1.7 on average, with a wrong sign counted as tenfold. Against 14 less certain ones it had the wrong sign in 4, and the factor was 3.3. In transition metals its sign was wrong in 3 of 4. Most measurements include the direct force, and laboratories differ severalfold. We found none for Ru, Mo, Rh, Ir, W or a compound.", "host": {"formula": "Cu", "structure": "fcc", "space group": "Fm-3m (225)", "a, b and c in r²SCAN, Å": [3.576, 3.576, 3.576]}, "jump": {"sites": "from the Cu site to another", "length, Å": 2.53, "in units of a, b and c": [0.0, 0.5, 0.5]}, "result": {"about": "K is the current's work over the whole jump, divided by the jump's length, the charge e and the current density. It's negative where the atom is pushed along the electrons' flow, towards the anode, and K over the metal's resistivity is the wind's part of this jump's effective charge Z*. The field's direct force isn't in it. An element's measured Z* combines all the jumps that carry it through the crystal, and a solute's also has the flow of vacancies around it.", "the wind's coefficient K, in µΩ·cm, for a current along the jump": {"r²SCAN": -320, "PBEsol": -328, "RPBE": -348, "LAK": -323}, "K with the Fermi level 0.05 eV lower and higher, in r²SCAN": [-285, -357], "direction": "As calculated, with the current along the jump, the wind pushes it along the electrons' flow in each method, and their range is 8% of their mean.", "the size of its mean force at 10 MA/cm², in r²SCAN, eV/µm": 0.32, "the highest energy over the start, with no current, eV": {"r²SCAN": 0.43, "PBEsol": 0.42, "RPBE": 0.41}, "rates": {"about": "The common logarithm of (kT/h) exp(−E/kT), per second, for this jump once the vacancy is there, with the highest energy as E. The prefactor is assumed, so it may be a power of ten or two off. In our tests, larger cells changed such barriers by up to 7%, or by up to about 2.5 powers of ten at 105 °C.", "105 °C": {"r²SCAN": 7.2, "PBEsol": 7.3, "RPBE": 7.4}, "400 °C": {"r²SCAN": 9.9, "PBEsol": 10.0, "RPBE": 10.1}}}, "along the path, in r²SCAN": {"the atom's progress along the jump at each image, Å": [0.19, 0.4, 0.67, 0.97, 1.26, 1.56, 1.86, 2.12, 2.34], "energy at each image, eV": [0.0, 0.06, 0.21, 0.37, 0.43, 0.37, 0.21, 0.06, 0.0], "K in each stretch between images, µΩ·cm": [-466, -409, -348, -309, -309, -348, -409, -468], "its nearest atoms in r²SCAN, Å": {"at the start": ["4 Cu at 2.52", "1 Cu at 2.55", "1 Cu at 2.56", "1 Cu at 2.62", "3 Cu at 2.63", "1 Cu at 2.69"], "at the top": ["4 Cu at 2.41", "4 Cu at 2.76"]}, "the whole defect's resistivity, µΩ·cm per at.%": {"by our script, with Ziman's formula, along the jump": {"at the start": 11.8, "at the middle image": 6.26}, "at the start, as a mean over directions": {"by that formula": 13.2, "by the program's own solver, in r²SCAN": 12.8}}}, "series": ["The electrons' wind on dissolved Ti in conductors for wiring", "The electrons' wind on atoms that jump 2.53 Å into a vacancy of Cu"], "structures, in r²SCAN": {"crystal": {"primitive vectors, Å": [[0.0, 1.7879, 1.7879], [1.7879, 0.0, 1.7879], [1.7879, 1.7879, 0.0]], "atoms, Å": ["Cu 0 0 0"], "supercell, in primitive vectors": [[4, 0, 0], [0, 4, 0], [0, 0, 4]]}, "the jump's two sites, Å": [[0.0, 0.0, 0.0], [0.0, 1.7879, 1.7879]], "the atom and its nearest at the start, from its first site": ["Ti 0 0.134 0.133", "Cu 1.862 1.821 0.004", "Cu -1.862 1.823 0.004", "Cu 1.861 0.003 1.823", "Cu -1.863 0.002 1.824", "Cu 0 1.816 -1.788", "Cu -0.001 -1.788 1.817", "Cu -1.791 0.013 -1.782", "Cu 1.79 -1.782 0.012", "Cu -1.791 -1.783 0.012", "Cu 1.791 0.012 -1.783", "Cu 0 -1.769 -1.769", "Cu -0.001 0.031 3.514", "Cu 0 3.514 0.03", "Cu -3.591 -0.002 -0.002", "Cu 3.591 -0.003 -0.002", "Cu 0.001 0.008 -3.567", "Cu 0 -3.567 0.009"], "the atom and its nearest at the top, from its first site": ["Ti 0 0.894 0.894", "Cu 1.999 1.848 -0.06", "Cu 1.998 -0.06 1.85", "Cu -1.999 -0.06 1.848", "Cu -1.998 1.848 -0.062", "Cu 0.001 1.776 -1.717", "Cu -0.001 0.012 3.505", "Cu 0 -1.718 1.777", "Cu 0 3.506 0.011", "Cu -1.745 0.028 -1.717", "Cu 1.745 1.76 3.505", "Cu -1.745 1.759 3.505", "Cu -1.745 -1.717 0.029", "Cu 1.745 3.505 1.759", "Cu -1.746 3.505 1.759", "Cu 1.745 0.029 -1.717", "Cu 1.746 -1.717 0.029", "Cu 0 3.541 3.541", "Cu 0 -1.753 -1.753"]}, "run_times": ["r²SCAN relaxation of the perfect crystal (1 atoms): 4 s on 8 vCPUs (AMD EPYC).", "r²SCAN relaxations and nudged elastic band in the DFT code (63 atoms): 1,635 s on 16 vCPUs (AMD EPYC).", "r²SCAN single points along a jump, with their models in local orbitals, in the DFT code (63 atoms): 669 s on 16 vCPUs (AMD EPYC).", "PBEsol stresses of the perfect crystal, for its volume, in the DFT code (1 atoms): 5 s on 8 vCPUs (AMD EPYC).", "PBEsol single points along a jump, with their models in local orbitals, in the DFT code (63 atoms): 749 s on 16 vCPUs (Intel Xeon 6975P-C).", "RPBE stresses of the perfect crystal, for its volume, in the DFT code (1 atoms): 6 s on 8 vCPUs (AMD EPYC).", "RPBE single points along a jump, with their models in local orbitals, in the DFT code (63 atoms): 596 s on 16 vCPUs (Intel Xeon 6975P-C).", "LAK stresses of the perfect crystal, for its volume, in the DFT code (1 atoms): 6 s on 8 vCPUs (AMD EPYC).", "LAK single points along a jump, with their models in local orbitals, in the DFT code (63 atoms): 815 s on 16 vCPUs (Intel Xeon 6975P-C).", "r²SCAN residual resistivity in the DFT code (63 atoms): 133 s on 16 vCPUs (AMD EPYC)."]}